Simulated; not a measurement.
{"formula": "BN", "space_group": "P6_3/mmc", "property": "vacancy", "of": {"defect": "N vacancy", "charge": 0}, "method": {"name": "r²SCAN+rVV10 supercell, relaxed in a fixed cell", "program": "dft", "known_error": "In 25 pure metals the vacancy's energy was 0.3 eV from the measured one on average and up to 1.1 eV off, and five vacancies other than O's in compounds with a gap were 0.2 to 1.1 eV too low; no alloy or metallic compound was checked, and of magnetic compounds only two oxides, whose O vacancies were 0.3 and 0.9 eV too high."}, "notes": ["It is in a supercell of 128 atoms that repeats every 10.0 Å.", "In the compound the chemical potential of N is at most its element's, and wherever it is lower, the vacancy costs less by as much.", "Only the neutral defect was calculated, though in a crystal with a gap a charged one may cost less.", "The remaining notes are on the crystal's structure and ground state.", "The gap in r²SCAN+rVV10 is typically 20 to 30% too narrow, by our tests."], "values": {"formation_energy_with_its_atom_put_in_its_element_eV": 8.26, "the_same_with_no_atom_moved_eV": 8.59, "element_as": "N₂ molecules", "change_of_net_moment_muB": 1.0}, "structure": {"cell": {"a": 2.501, "c": 6.525}, "sites": [["B", "2c", "1/3", "2/3", 0.25], ["N", "2d", "1/3", "2/3", 0.75]], "relaxed_in": "r²SCAN+rVV10", "starting_structure": "a measured one from the Crystallography Open Database"}, "ground_state": {"method": "r²SCAN+rVV10", "program": "dft", "energy_above_hull_meV_per_atom": 0, "magnetic_order": "none"}, "notes_on_the_results": {"notes": ["Relaxing moves the nearest atoms: 3 B by 0.11 Å inwards on average.", "The crystal's gap in r²SCAN+rVV10 is 4.72 eV, and the vacancy leaves 1.0 electrons in it, about 2.8 eV above the valence band, and 1.0 empty states in it, about 3.8 eV above the valence band.", "A learned potential (PET-OMat) gave DFT its first guess, and found no other low minimum by pushing the atoms around this vacancy."]}, "run_times": {"this_property": ["The learned potential PET-OMat, relaxations of a supercell with a vacancy (127 atoms, 1 defect position): 1.8 min on 16 vCPUs (AMD EPYC).", "r²SCAN+rVV10 relaxation in a fixed cell, 3 runs (2×2×2 k-mesh): from 63 s (128 atoms, 4 steps) to 3.4 min (127 atoms, spin-polarised, 4 steps) on 16 vCPUs (AMD EPYC), summing to 6.8 min.", "r²SCAN+rVV10 single point, 4 runs (127 atoms, spin-polarised): from 67 s to 2.2 min (both of those: 2×2×2 k-mesh) on 16 vCPUs, summing to 6.5 min.", "r²SCAN+rVV10 single point, 2 runs (4 atoms): 1 s (256 k-points) and 2 s (576 k-points) on 4 vCPUs (AMD EPYC).", "Together these used 4.0 vCPU-hours.", "Its runs, timed or not, include those on the perfect crystal, but not any shared ones behind its element's energy."]}}